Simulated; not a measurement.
{"title": "On MgF₂(110), one Mg atom takes 1 Me₂amd in exchange for the surface's halide", "sort": "ligand exchange", "process": "A model of a step in thermal atomic layer etching. Materials and reagents are varied systematically, so this pair needn't be a known or workable etch.", "surface": "MgF₂(110). The reacting atom is one of the top Mg atoms, chosen for its low coordination. It starts with 5 F as neighbours, of which no F is terminal.", "notation": "Each energy is that of its equation's right side less the left, so it's negative where energy is released. What isn't in square brackets is a gas. Me₂amd is N,N'-dimethylacetamidinate.", "series": [{"series": "On fluorides and fluorinated surfaces, a metal atom takes 1 Me₂amd in exchange for the surface's halide", "what_changes": "the surface", "here": "MgF₂(110)"}, {"series": "On the (110) face of a rutile difluoride, a metal atom takes 1 Me₂amd in exchange for the surface's halide", "what_changes": "the compound", "here": "MgF₂"}, {"series": "On MgF₂(110), one Mg atom takes 1 of an anionic ligand in exchange for the surface's halide", "what_changes": "the ligand", "here": "Me₂amd"}, {"series": "On MgF₂(110), one Mg atom takes one Me₂amd after another", "what_changes": "their number", "here": 1}], "method": {"slab": "The slab was cut from the crystal, at r²SCAN+rVV10's lattice, as a stoichiometric and nonpolar one whose ending the learned potential PET-MAD chose. Both its sides were relaxed in r²SCAN+rVV10 before its lowest atoms were held. For this record DFT relaxed all but the 40 held atoms of the slab's 144 (Mg₄₈F₉₆), in a periodic cell of 13.02 by 13.78 Å at 62° (1.58 nm²) that is 30 Å high.", "dft": "Plane-wave PAW DFT in our DFT code, with a cutoff of 570 eV (around which the plane waves fade out), the Γ point alone, Gaussian smearing of 0.02 eV and a dipole correction. Each gas is one molecule in a box, at the same cutoff. Structures were converged on r²SCAN+rVV10's own forces, to 0.03 eV/Å unless a doubt says otherwise, by our optimiser, in which a learned potential only chooses the next point. Each energy is then a single point with a search for lower electronic states, magnetic ones included. The values in HSE06-D3(BJ), rev-vdW-DF2, RPBE and ωB97M-V are such single points on r²SCAN+rVV10's structures, and not those methods' own minima or saddles. RPBE has no dispersion term, so can put a state that dispersion binds, as it does a large adsorbed molecule, far too high.", "search": "Each changed surface was searched with the potential PET-MAD-S 1.6, learned from r²SCAN without spin, with D3(BJ) added, in 144 to 528 relaxations from random starts, short hot dynamics, ligands placed anew and hops of anions. Only forms in which every ligand is whole and bonded to the reacting atom, and no other metal atom has moved by over 1.6 Å, were counted. Those counts include a deeper search, from new starts and with more moves of anions, for the surface without its Mg atom and 2 F. The vacancy was also searched without the limit on moves. Molecules' shapes and spins were searched with the learned potential OrbMol-v2. DFT relaxed the lowest one or few of each, and its own lowest is given. A lower form may exist.", "crystal": "The bulk crystal is MgF₂ in the space group P4_2/mnm, relaxed in r²SCAN+rVV10, with a 5×5×7 mesh of k-points."}, "known_errors": ["This sort missed our check against the temperatures at which chlorosilanes and TiCl₄ begin to etch fluoride powders, which tests only an order. Over 17 cases, the energy of an atom's whole removal from one flat face in r²SCAN+rVV10 put 28 of 38 like pairs (74%) in the measured order, where the mark was 75% and chance gives 50%. Those cases rest on seven slabs, and no other ligand or sort of surface was tested.", "A search with twice the effort and another seed led DFT to a form of one of the changed surfaces over 0.1 eV lower in 11 of 46 repeated cases (by up to 1.33 eV). Those repeats were made without any deeper search. On halides, slabs with 1.5 to 2.1 times the atoms changed 12 cases' energies by 0.076 eV on average (2.1% of their mean size), and by at most 0.22. VASP, on the same structures and where it found the same total moments, changed 26 cases' energies by 0.035 eV on average (1.3% of their mean size), and by at most 0.18. A finer k-mesh changed 24 cases' energies by 0.007 eV on average (0.2% of their mean size), and by at most 0.08.", "With two or more ligands on the atom, one search alone can miss a far lower form. ", "Molecules and crystals passed our check of the changes between like cases, against measured or tabulated enthalpies, which include the vibrations that these energies lack. r²SCAN+rVV10's mean errors, with their shares of the enthalpies' mean size, were 0.17 eV (5%) for 19 sublimations of halides, 0.10 eV (9%) for 13 gaseous dimers and adducts, 0.31 eV (33%) for 9 gas reactions that each exchange two to four F for Cl (half of it from InF₃ alone) and 0.33 eV (35%) for 4 reactions that form gaseous acetylacetonates. In the first two groups its values mostly lie above the enthalpies. On r²SCAN+rVV10's structures the four shares were 4, 8, 50 and 52% in HSE06-D3(BJ); 11, 10, 39 and 46% in rev-vdW-DF2; 43, 42, 41 and 53% in RPBE; 4, 5, 35 and 24% in ωB97M-V.", "Energies are electronic ones, extrapolated to no smearing, with no zero-point, thermal or entropy terms and no spin–orbit coupling. They hold for this slab and coverage, and the slab's size wasn't varied for this case.", "These are differences between minima. No barrier was calculated, nor any decomposition of the ligands, and each gas is the one written molecule, though some would condense or form larger ones."], "values": [{"quantity": "energy to take up the last ligand from its acid", "definition": "[the starting surface] + H(Me₂amd) → [the surface with 1 Me₂amd on its Mg atom and 1 F fewer] + HF", "eV": {"r²SCAN+rVV10": 0.41, "HSE06-D3(BJ)": 0.29, "rev-vdW-DF2": 0.47, "RPBE": 1.29, "ωB97M-V": 0.34}, "agreement": "The 4 methods with dispersion agree on the sign, and span 0.18 eV, or 44% of r²SCAN+rVV10's value. RPBE, without dispersion, has the same sign as r²SCAN+rVV10."}, {"quantity": "energy for the atom to leave with its ligands", "definition": "[the surface with 1 Me₂amd on its Mg atom and 1 F fewer] → [the surface without its Mg atom and 2 F] + MgF(Me₂amd)", "eV": {"r²SCAN+rVV10": 5.72, "HSE06-D3(BJ)": 5.53, "rev-vdW-DF2": 4.93, "RPBE": 3.13, "ωB97M-V": 5.56}, "agreement": "The 4 methods with dispersion agree on the sign, and span 0.79 eV, or 14% of r²SCAN+rVV10's value. RPBE, without dispersion, has the same sign as r²SCAN+rVV10."}, {"quantity": "energy for the atom to leave as its plain halide", "definition": "[the starting surface] → [the surface without its Mg atom and 2 F] + MgF₂", "eV": {"r²SCAN+rVV10": 6.21, "HSE06-D3(BJ)": 5.95, "rev-vdW-DF2": 5.42, "RPBE": 4.37, "ωB97M-V": 5.95}, "agreement": "The 4 methods with dispersion agree on the sign, and span 0.79 eV, or 13% of r²SCAN+rVV10's value. RPBE, without dispersion, has the same sign as r²SCAN+rVV10."}, {"quantity": "energy of the whole removal from this site", "definition": "[the starting surface] + H(Me₂amd) → [the surface without its Mg atom and 2 F] + MgF(Me₂amd) + HF", "eV": {"r²SCAN+rVV10": 6.13, "HSE06-D3(BJ)": 5.82, "rev-vdW-DF2": 5.41, "RPBE": 4.42, "ωB97M-V": 5.9}, "agreement": "The 4 methods with dispersion agree on the sign, and span 0.72 eV, or 12% of r²SCAN+rVV10's value. RPBE, without dispersion, has the same sign as r²SCAN+rVV10."}, {"quantity": "energy of the vacancy's healing", "definition": "[the surface without its Mg atom and 2 F] → [the surface without its Mg atom and 2 F, with its other metal atoms free to change sites]", "eV": {"HSE06-D3(BJ)": -0.99, "rev-vdW-DF2": -1.0, "RPBE": -0.99, "ωB97M-V": -1.03}}, {"quantity": "energy of the whole removal from the bulk crystal", "definition": "[one Mg atom's share of the bulk crystal] + H(Me₂amd) → MgF(Me₂amd) + HF", "eV": {"r²SCAN+rVV10": 4.29, "HSE06-D3(BJ)": 4.11, "rev-vdW-DF2": 3.8, "RPBE": 3.09, "ωB97M-V": 4.13}, "agreement": "The 4 methods with dispersion agree on the sign, and span 0.49 eV, or 11% of r²SCAN+rVV10's value. RPBE, without dispersion, has the same sign as r²SCAN+rVV10."}], "notes": ["The energies of leaving and removal are to the vacancy at the atom's own site. Adding the energy of healing gives them once its neighbours have moved."], "states": {"about": "All of these are r²SCAN+rVV10's, unless a key names another method. An atom's number is its place in the cell, and a bonded neighbour is any atom within about 1.3 times the sum of the covalent radii. A slab's gap and edges are those of the whole thin slab at its k-points, surface states and underside included, so they aren't the material's own. Where a molecule has no bound empty level, its LUMO is a state of its box. The dipole is the whole cell's, and is positive where its positive end is on top. Numbers differ from state to state. Positions are those of the reacting atom, its ligands and their bonded neighbours, or of the atoms around a vacancy, with the vacuum along +z.", "each": [{"state": "the starting surface", "formula": "Mg₄₈F₉₆", "bonded_neighbours_Å": {"Mg47": "F111 1.91, F96 1.96, F128 1.96, F121 1.96, F118 1.96"}, "bonds_that_tie_it_to_the_surface_Å": {"Mg47": [1.91, 1.96, 1.96, 1.96, 1.96]}, "bader_charges_e": {"Mg47": 1.8}, "gap_eV": {"r²SCAN+rVV10": 6.8, "HSE06-D3(BJ)": 8.13}, "band_edges_from_the_vacuum_eV": {"r²SCAN+rVV10": {"highest_filled": -9.19, "lowest_empty": -2.39}, "HSE06-D3(BJ)": {"highest_filled": -10.33, "lowest_empty": -2.2}}, "dipole_e_Å": 0.01, "positions_Å": "Mg47 3.25 3.04 13.72; F96 2.03 4.55 13.90; F111 3.25 3.04 11.81; F118 4.48 1.52 13.90; F121 4.49 4.55 13.90; F128 2.03 1.52 13.91"}, {"state": "the surface with 1 Me₂amd on its Mg atom and 1 F fewer", "formula": "Mg₄₈C₄H₉N₂F₉₅", "other_starts_relaxed_by_dft_lie_higher_by_eV": [0.01, 0.01, 0.69], "bonded_neighbours_Å": {"Mg47": "F111 2.00, F118 2.01, F128 2.02, F96 2.02, F121 2.03, N148 2.07"}, "bonds_that_tie_it_to_the_surface_Å": {"Mg47": [2.0, 2.01, 2.02, 2.02, 2.03]}, "ligands'_bonds_to_metal_atoms_Å": ["Me₂amd: N144–Mg34 2.23, N144–Mg36 2.23, N148–Mg47 2.07"], "rise_from_its_starting_place_Å": 0.12, "bader_charges_e": {"Mg47": 1.78, "N144": -1.35, "N148": -1.37, "sum over the ligands": -0.82}, "gap_eV": {"r²SCAN+rVV10": 3.93, "HSE06-D3(BJ)": 4.72}, "band_edges_from_the_vacuum_eV": {"r²SCAN+rVV10": {"highest_filled": -5.66, "lowest_empty": -1.73}, "HSE06-D3(BJ)": {"highest_filled": -6.24, "lowest_empty": -1.52}}, "dipole_e_Å": 0.59, "positions_Å": "Mg34 6.49 1.51 13.94; Mg36 6.50 4.59 13.90; Mg47 3.38 3.03 13.84; F96 2.06 4.56 13.91; F111 3.23 3.03 11.85; F118 4.56 1.42 13.64; F121 4.56 4.66 13.61; F128 2.06 1.51 13.92; N144 6.30 3.07 15.52; C145 7.55 3.09 16.29; C146 5.19 3.23 16.31; C147 5.38 3.57 17.77; N148 3.98 3.10 15.83; C149 2.83 3.21 16.73; H150 8.36 2.70 15.69; H151 7.84 4.10 16.62; H152 7.51 2.44 17.17; H153 6.17 4.31 17.89; H154 4.48 3.96 18.21; H155 5.68 2.68 18.34; H156 2.68 4.23 17.11; H157 1.92 2.94 16.20; H158 2.91 2.54 17.59"}, {"state": "H(Me₂amd)", "formula": "C₄H₁₀N₂", "other_starts_relaxed_by_dft_lie_higher_by_eV": [0.05], "bonded_neighbours_Å": {"H1": "N2 1.00"}, "bader_charges_e": {"H1": 0.39, "N6": -1.24}}, {"state": "HF", "formula": "HF", "bonded_neighbours_Å": {"H1": "F2 0.92"}, "bader_charges_e": {"H1": 0.72, "F2": -0.72}}, {"state": "the surface without its Mg atom and 2 F", "formula": "Mg₄₇F₉₄", "other_starts_relaxed_by_dft_lie_higher_by_eV": [0.09, 0.3], "bonded_neighbours_Å": {"F109": "Mg31 1.88, Mg29 1.89", "F94": "Mg47 1.87, Mg22 1.88", "F116": "Mg46 1.85, Mg34 1.88", "F125": "Mg20 1.86, Mg46 1.88", "Mg47": "F94 1.87, F131 1.89, F112 1.94, F97 2.03, F121 2.07", "Mg36": "F130 1.87, F131 1.88, F117 1.92, F119 2.04, F118 2.06", "Mg22": "F94 1.88, F127 1.89, F96 1.94, F126 1.98, F95 2.09", "Mg20": "F125 1.86, F133 1.90, F124 1.94, F126 1.99, F93 2.02"}, "gap_eV": {"r²SCAN+rVV10": 6.23, "HSE06-D3(BJ)": 7.53}, "dipole_e_Å": 0.28, "positions_Å": "Mg20 -0.02 1.34 13.72; Mg22 0.05 4.73 13.71; Mg36 6.48 4.38 13.76; Mg47 3.29 5.99 13.79; F94 1.91 4.73 13.98; F109 3.29 3.06 11.81; F116 4.62 1.34 13.96; F125 1.82 1.34 13.99"}, {"state": "MgF(Me₂amd)", "formula": "MgC₄H₉N₂F", "bonded_neighbours_Å": {"Mg1": "F2 1.76, N7 2.02, N3 2.02, C5 2.40"}, "bader_charges_e": {"Mg1": 1.74, "F2": -0.9, "N3": -1.41, "N7": -1.41}, "homo_lumo_gap_eV": {"r²SCAN+rVV10": 4.42, "HSE06-D3(BJ)": 4.95}, "positions_Å": "Mg1 9.57 10.25 9.59; F2 10.68 11.62 9.70; N3 8.33 9.02 10.60; C4 7.72 8.62 11.84; C5 8.07 8.39 9.45; C6 7.13 7.23 9.34; N7 8.71 8.88 8.39; C8 8.51 8.29 7.09; H9 8.07 9.27 12.64; H10 6.62 8.70 11.83; H11 7.97 7.59 12.13; H12 7.66 6.36 8.93; H13 6.33 7.46 8.63; H14 6.69 6.95 10.29; H15 7.47 8.35 6.75; H16 9.12 8.83 6.36; H17 8.82 7.24 7.04"}, {"state": "MgF₂", "formula": "MgF₂", "bonded_neighbours_Å": {"Mg1": "F3 1.74, F2 1.74"}, "bader_charges_e": {"Mg1": 1.78, "F3": -0.89}}, {"state": "the surface without its Mg atom and 2 F, with its other metal atoms free to change sites", "formula": "Mg₄₇F₉₄", "bonded_neighbours_Å": {"Mg22": "F95 1.91, F110 1.92, F120 1.97, F117 1.98, F127 1.99", "F110": "Mg22 1.92, Mg29 1.98, Mg31 1.99", "F117": "Mg46 1.95, Mg22 1.98, Mg34 2.05", "F95": "Mg22 1.91, Mg47 1.91", "F127": "Mg46 1.99, Mg22 1.99, Mg20 2.01", "F120": "Mg22 1.97, Mg47 1.97, Mg36 1.98", "Mg20": "F94 1.87, F133 1.90, F126 1.96, F93 2.01, F127 2.01", "Mg24": "F97 1.87, F128 1.90, F100 1.96, F99 2.01, F98 2.01"}, "gap_eV": {"r²SCAN+rVV10": 6.66, "HSE06-D3(BJ)": 7.96}, "dipole_e_Å": 0.46}]}, "run_times": ["r²SCAN+rVV10 relaxation in our DFT code, with the learned potential PET-MAD choosing the steps, 9 runs (141 to 158 atoms): 34 to 204 s each on 16 vCPUs (AMD EPYC, Intel Xeon).", "r²SCAN+rVV10 single point in our DFT code, with a search for lower electronic states, 9 runs (141 to 158 atoms): 56 to 345 s each on 16 vCPUs (AMD EPYC, Intel Xeon).", "search for low forms with the learned potential PET-MAD and D3(BJ), 5 runs (141 to 158 atoms): 1,709 to 3,923 s each on 16 vCPUs (AMD EPYC, Intel Xeon).", "search for low forms with the learned potential PET-MAD and D3(BJ) (144 atoms): 3,133 s on 32 vCPUs (AMD EPYC).", "rev-vdW-DF2 single point in our DFT code, with a search for lower electronic states, 4 runs (141 to 158 atoms): 37 to 68 s each on 16 vCPUs (AMD EPYC).", "RPBE single point in our DFT code, with a search for lower electronic states, 4 runs (141 to 158 atoms): 31 to 84 s each on 16 vCPUs (AMD EPYC).", "HSE06-D3(BJ) single point in our DFT code, with a search for lower electronic states (144 atoms): 17 s on one H100.", "ωB97M-V single point in our DFT code, with a search for lower electronic states, 3 runs (141 to 144 atoms): 32 to 34 s each on one H200.", "HSE06-D3(BJ) single point in our DFT code, with a search for lower electronic states (158 atoms): 730 s on 16 vCPUs (Intel Xeon).", "ωB97M-V single point in our DFT code, with a search for lower electronic states (158 atoms): 1,713 s on 16 vCPUs (Intel Xeon).", "search for a molecule's low forms with the learned potential OrbMol-v2, 4 runs (2 to 17 atoms): 16 to 80 s each on 8 vCPUs (AMD EPYC).", "r²SCAN+rVV10 relaxation of a molecule in our DFT code, with the learned potential OrbMol-v2 choosing the steps, 5 runs (2 to 17 atoms): 12 to 74 s each on 16 vCPUs (AMD EPYC, Intel Xeon).", "r²SCAN+rVV10 single point of a molecule in our DFT code, with a search for lower electronic states, 4 runs (2 to 16 atoms): 31 to 47 s each on 8 vCPUs (AMD EPYC).", "rev-vdW-DF2 single point of a molecule in our DFT code, with a search for lower electronic states, 4 runs (2 to 17 atoms): 17 to 79 s each on 8 vCPUs (AMD EPYC).", "RPBE single point of a molecule in our DFT code, with a search for lower electronic states, 4 runs (2 to 17 atoms): 9 to 50 s each on 8 vCPUs (AMD EPYC).", "HSE06-D3(BJ) single point of a molecule in our DFT code, with a search for lower electronic states, 2 runs (16 to 17 atoms): 27 to 60 s each on 16 vCPUs (AMD EPYC, Intel Xeon 6975P-C).", "ωB97M-V single point of a molecule in our DFT code, with a search for lower electronic states, 2 runs (16 to 17 atoms): 129 to 339 s each on 16 vCPUs (AMD EPYC, Intel Xeon Platinum 8488C).", "HSE06-D3(BJ) single point of a molecule in our DFT code, with a search for lower electronic states, 2 runs (2 to 3 atoms): 19 to 21 s each on 8 vCPUs (AMD EPYC).", "ωB97M-V single point of a molecule in our DFT code, with a search for lower electronic states, 2 runs (2 to 3 atoms): 62 to 66 s each on 8 vCPUs (AMD EPYC).", "HSE06-D3(BJ) single point in our DFT code, with a search for lower electronic states, 2 runs (141 atoms): 14 to 17 s each on one H200.", "a run of our DFT code that needed more memory (17 atoms): 45 s on 8 vCPUs (AMD EPYC).", "r²SCAN+rVV10 single point of a molecule in our DFT code, with a search for lower electronic states (17 atoms): 33 s on 16 vCPUs (AMD EPYC).", "r²SCAN+rVV10 single point of the bulk crystal in our DFT code, with a search for lower electronic states (6 atoms): 4 s on 16 vCPUs (AMD EPYC).", "rev-vdW-DF2 single point of the bulk crystal in our DFT code, with a search for lower electronic states (6 atoms): 4 s on 16 vCPUs (AMD EPYC).", "RPBE single point of the bulk crystal in our DFT code, with a search for lower electronic states (6 atoms): 3 s on 16 vCPUs (AMD EPYC).", "HSE06-D3(BJ) single point of the bulk crystal in our DFT code, with a search for lower electronic states (6 atoms): 53 s on 16 vCPUs (AMD EPYC).", "ωB97M-V single point of the bulk crystal in our DFT code, with a search for lower electronic states (6 atoms): 18 s on one H200."]}